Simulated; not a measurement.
{"series": "Knocking Si, kicked with any ligands of its own, off a rearranged form of amorphous Si₃N₄ with NH₂ and NH, along the normal, after a modification (added HCl)", "what_changes": "the coverage, and with it the site", "about": "These values are gathered from the members' own records, and the series may have further members that aren't given here. A pair of members is compared in the methods that have both. The methods disagree on it if two put it in opposite orders, each by more than any stated margin, and it's otherwise too close to tell if one is within that margin. Signs are counted likewise. A percentage is null where the mean size is within the margin. Agreement between methods doesn't show that they're right.", "quantities": [{"quantity": "the least kick that takes it off, in eV", "methods_and_checks": ["Molecular dynamics in r²SCAN in VASP, on few k-points, with each threshold found to within 3%. Where surfaces are compared, each has one site, chosen for its few bonds to the host, and beside a foreign atom if any is. It needn't be the easiest site. A group's atoms all get the same velocity, and the threshold for a recoil of just one of them could be quite different. A sample was searched again in other functionals. Three thresholds in r²SCAN were checked against electron-beam damage. A threshold's largest part is the energy to free an atom, which was checked by 24 elements' cohesive energies, without zero-point or spin–orbit terms. In r²SCAN those are a mean of 0.36 eV (6%) off, and the differences between elements 0.51 eV (25%), of which 94% have the right sign. The three thresholds meet the marks that were set beforehand, and those differences miss theirs, of 20%. Neither check has a surface of this sort, so it's unchecked."], "members": [{"member": "none: Si(NH₂) from atom 68, with 3 bonds to N", "note": "Si(NH)(NH₂) leaves.", "r²SCAN": 14.8}, {"member": "1 in the cell, or 0.9 per nm²: SiCl from atom 72, with 3 bonds to N", "note": "Si leaves. A weaker kick tears the group apart, so this doesn't show how strongly its leading atom is held. Its own record lists doubts.", "r²SCAN": 31.1}, {"member": "4 in the cell, or 3.4 per nm²: SiCl(NH₂) from atom 62, with 2 bonds to N", "note": "A weaker kick tears the group apart, so this doesn't show how strongly its leading atom is held. Its own record lists doubts.", "r²SCAN": 17.3}, {"member": "8 in the cell, or 6.9 per nm²: SiCl₂ from atom 59, with 2 bonds to N", "note": "SiCl leaves. A weaker kick tears the group apart, so this doesn't show how strongly its leading atom is held. Its own record lists doubts.", "r²SCAN": 27.6}]}, {"quantity": "the frozen removal energy, in eV", "methods_and_checks": ["In VASP, on few k-points. The energy to take the kicked atoms far away with every atom frozen, theirs and the slab's, as single points on the r²SCAN structure. The slab and the free atoms are each neutral, and each the lowest that a few starting spins led to. The other methods start from r²SCAN's electronic states, and only rVV10 has long-range dispersion. Nothing relaxes, so it's more than a desorption energy. It can't be measured."], "members": [{"member": "none: Si(NH₂) from atom 68, with 3 bonds to N", "r²SCAN": 12.22, "r²SCAN+rVV10": 12.45, "PBEsol": 12.49, "RPBE": 11.15, "HSE06": 12.44}, {"member": "1 in the cell, or 0.9 per nm²: SiCl from atom 72, with 3 bonds to N", "note": "Its own record lists doubts.", "r²SCAN": 12.19, "r²SCAN+rVV10": 12.47, "PBEsol": 12.57, "RPBE": 10.96, "HSE06": 12.33}, {"member": "4 in the cell, or 3.4 per nm²: SiCl(NH₂) from atom 62, with 2 bonds to N", "note": "Its own record lists doubts.", "r²SCAN": 8.12, "r²SCAN+rVV10": 8.52, "PBEsol": 8.3, "RPBE": 6.65, "HSE06": 8.03}, {"member": "8 in the cell, or 6.9 per nm²: SiCl₂ from atom 59, with 2 bonds to N", "note": "Its own record lists doubts.", "r²SCAN": 8.35, "r²SCAN+rVV10": 8.83, "PBEsol": 8.46, "RPBE": 6.88, "HSE06": 8.19}], "agreement": {"margin": 0.1, "all methods": {"on_each_member's_sign": {"agree": 4, "disagree": 0}, "on_each_pair's_order": {"agree": 5, "disagree": 0, "too_close_to_tell": 1}}, "r²SCAN+rVV10 against r²SCAN": {"on_each_member's_sign": {"agree": 4, "disagree": 0}, "on_each_pair's_order": {"agree": 5, "disagree": 0, "too_close_to_tell": 1}, "mean_difference": 0.348, "mean_absolute_difference_as_percent_of_the_mean_size": 3.4, "mean_absolute_difference_in_changes_between_members_as_percent_of_their_mean_size": 5.4}, "PBEsol against r²SCAN": {"on_each_member's_sign": {"agree": 4, "disagree": 0}, "on_each_pair's_order": {"agree": 5, "disagree": 0, "too_close_to_tell": 1}, "mean_difference": 0.235, "mean_absolute_difference_as_percent_of_the_mean_size": 2.3, "mean_absolute_difference_in_changes_between_members_as_percent_of_their_mean_size": 5.6}, "RPBE against r²SCAN": {"on_each_member's_sign": {"agree": 4, "disagree": 0}, "on_each_pair's_order": {"agree": 5, "disagree": 0, "too_close_to_tell": 1}, "mean_difference": -1.31, "mean_absolute_difference_as_percent_of_the_mean_size": 12.8, "mean_absolute_difference_in_changes_between_members_as_percent_of_their_mean_size": 8.9}, "HSE06 against r²SCAN": {"on_each_member's_sign": {"agree": 4, "disagree": 0}, "on_each_pair's_order": {"agree": 5, "disagree": 0, "too_close_to_tell": 1}, "mean_difference": 0.0275, "mean_absolute_difference_as_percent_of_the_mean_size": 1.5, "mean_absolute_difference_in_changes_between_members_as_percent_of_their_mean_size": 8.5}}}]}